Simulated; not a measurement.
{"formula": "Nb3V8Sb", "space_group": "P3m1", "property": "Mössbauer parameters", "of": {"nucleus": "121Sb"}, "method": {"name": "r²SCAN", "program": "dft", "known_error": "In our tests its isomer shifts missed 16 measured ones by 0.5 mm/s on average, and its quadrupole couplings missed 83 measured ones of various elements, three of them Sb's, by 10% in the median."}, "notes": ["The parameters are for atoms at rest. Velocities are for the γ ray of 37.13 keV. The coupling is eQVzz, for the ground level's tabulated quadrupole moment Q of −543 mb (Stone, IAEA, INDC(NDS)-0833, 2021).", "The isomer shift is against InSb, from the density at the nucleus by a straight line that is fitted to the measured shifts of 16 sites. In our tests that line put InSb itself at +0.47 mm/s, and not at zero. How well it ranks similar crystals hasn't been tested.", "Spin–orbit coupling is left out, which can move the gradients at and beside Sb. In our tests it moved some heavy elements' by next to nothing, and Bi's in Bi₂Se₃ by over half."], "structure": {"cell": {"a": 5.04, "c": 8.249}, "sites": [["Nb", "1a", 0, 0, 0], ["Nb", "1a", 0, 0, 0.3712], ["Nb", "1b", "1/3", "2/3", 0.4926], ["V", "1c", "2/3", "1/3", 0.436], ["V", "1c", "2/3", "1/3", 0.9381], ["V", "3d", 0.4986, 0.5014, 0.1862], ["V", "3d", 0.8357, 0.1643, 0.6806], ["Sb", "1b", "1/3", "2/3", 0.8691]], "relaxed_in": "r²SCAN", "starting_structure": "a calculated one from the Alexandria database"}, "values": {"sites": {"Sb": {"isomer_shift_mm_per_s": 3.51, "quadrupole_coupling_mm_per_s": 0.04, "Vzz_1e21_V_per_m2": -0.091, "asymmetry": 0, "Vzz_axis": "along c (towards a neighbouring Nb)"}}}, "ground_state": {"method": "r²SCAN", "program": "dft", "energy_above_hull_meV_per_atom": 90, "magnetic_order": "none"}, "notes_on_the_results": {"notes": ["By Löwdin's projections, Sb's valence shell holds 1.46 s and 3.65 p electrons, of which the p orbital along the axis of Vzz holds 1.21 electrons, and the two across it 1.22 each on average. These counts move charge from anions to cations, so they compare only between sites with like neighbours, and to about 0.03 electron. In our tests an imbalance of under 0.2 electron followed the gradient poorly. In a few test crystals an s electron was worth about −19 mm/s of shift, and a p electron +1."]}, "run_times": {"this_property": ["r²SCAN single point with electric field gradients (12 atoms, 1,352 k-points): 21 s on 16 vCPUs (AMD EPYC).", "r²SCAN single point with electric field gradients (12 atoms, 576 k-points): 58 s on 4 vCPUs (Intel Xeon).", "r²SCAN single point (12 atoms, 576 k-points): 54 s on 4 vCPUs (AMD EPYC).", "Together these used 13 vCPU-minutes."]}}